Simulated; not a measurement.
{"formula": "C14H4N2O8Zn2", "space_group": "P4_2/mnm", "property": "electric field gradients and quadrupole couplings", "method": {"name": "r²SCAN+rVV10", "program": "dft", "known_error": "In our tests on 74 crystals, 83 quadrupole couplings of various elements lay typically 10% from the measured ones, and within 25% four times in five, though small ones can be far off."}, "notes": ["The gradients are for atoms at rest. Vzz is the tensor's principal value of largest size. A coupling is the size of eQVzz/h, for the isotope's tabulated quadrupole moment Q (Stone, IAEA, INDC(NDS)-0833, 2021). A site's number counts its element's sites in the structure's order.", "Our tests had no ²H, and no ¹⁴N in a molecule. Where water or a CH₃, NH₃ or NH₄ group turns, a measured coupling is an average, and can be far smaller.", "The remaining notes are on the crystal's structure and ground state.", "The gap in r²SCAN+rVV10 is typically 20 to 30% too narrow, by our tests."], "caution": "Some of these results are doubtful; see the notes after them.", "structure": {"cell": {"a": 7.07, "c": 19.797}, "sites": [["Zn", "4e", 0, 0, 0.2222], ["C", "4e", 0, 0, 0.4626], ["C", "8j", 0.1152, 0.1152, 0.356], ["C", "8j", 0.1198, 0.1198, 0.4259], ["C", "8j", 0.2355, 0.2355, 0.3103], ["O", "8j", 0.2147, 0.2147, 0.2481], ["O", "8j", 0.3482, 0.3482, 0.3393], ["N", "4e", 0, 0, 0.3229], ["H", "8j", 0.2171, 0.2171, 0.4495]], "relaxed_in": "r²SCAN+rVV10", "starting_structure": "a measured one from the Crystallography Open Database"}, "values": {"sites": {"Zn": {"Vzz_1e21_V_per_m2": 5.4, "asymmetry": 0.97, "isotope": "67Zn", "quadrupole_coupling_size_MHz": 15.9, "highest_NQR_line_MHz": 4.24}, "C1": {"Vzz_1e21_V_per_m2": 3.18, "asymmetry": 0.34}, "C2": {"Vzz_1e21_V_per_m2": 2.69, "asymmetry": 0.7}, "C3": {"Vzz_1e21_V_per_m2": 3.19, "asymmetry": 0.13}, "C4": {"Vzz_1e21_V_per_m2": 3.44, "asymmetry": 0.19}, "O1": {"Vzz_1e21_V_per_m2": -11.6, "asymmetry": 0.53, "isotope": "17O", "quadrupole_coupling_size_MHz": 7.17, "highest_NQR_line_MHz": 2.05}, "O2": {"Vzz_1e21_V_per_m2": 9.99, "asymmetry": 0.98, "isotope": "17O", "quadrupole_coupling_size_MHz": 6.19, "highest_NQR_line_MHz": 1.64}, "N": {"Vzz_1e21_V_per_m2": -7.05, "asymmetry": 0.28, "Vzz_axis": "along c", "isotope": "14N", "quadrupole_coupling_size_MHz": 3.49, "highest_NQR_line_MHz": 2.86}, "H": {"Vzz_1e21_V_per_m2": 2.91, "asymmetry": 0.05, "isotope": "2H", "quadrupole_coupling_size_MHz": 0.201, "highest_NQR_line_MHz": 0.153}}}, "ground_state": {"method": "r²SCAN+rVV10", "program": "dft", "energy_above_hull_meV_per_atom": 201, "magnetic_order": "none"}, "notes_on_the_results": {"notes": ["By Löwdin's projections, N's p orbital along the axis of Vzz holds 1.58 electrons, and the two across it 1.19 each on average. These counts move charge from anions to cations, so they compare only between sites with like neighbours, and to about 0.03 electron. In our tests such counts followed large changes of a gradient, but not always those of about 10%.", "Where the asymmetry is near 1, Vzz's sign and axis say little."]}, "run_times": {"this_property": ["r²SCAN+rVV10 single point with electric field gradients (60 atoms, 50 k-points): 28 s on 16 vCPUs (AMD EPYC).", "r²SCAN+rVV10 single point (60 atoms, 50 k-points): 46 s on 16 vCPUs (AMD EPYC).", "Together these used 20 vCPU-minutes."]}}